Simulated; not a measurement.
{"formula": "HfS2", "space_group": "P-3m1", "property": "Bader charges", "method": {"name": "r²SCAN+rVV10, with Bader's analysis of the density", "program": "our DFT code", "known_error": "In our tests on over 100 crystals, our DFT code's and VASP's mean charges of an element differed by 0.01 e in the median, and by about 0.3 e at most, in perchlorates, where our DFT code's match a calculation with all the electrons."}, "notes": ["A Bader charge is not an oxidation state: in a salt it's usually smaller, and in an alloy it also counts how the atoms share the space.", "Our own script averages the atoms' charges, and gives any maximum of the density on a bond between two like atoms of a non-metal or metalloid to those atoms.", "The values leave out spin–orbit coupling.", "The remaining notes are on the crystal's structure and ground state.", "The gap in r²SCAN+rVV10 is typically 20 to 30% too narrow, by our tests."], "caution": "The crystal's structure or ground state is in some doubt; see the notes after the results.", "values": {"mean_charges_e": {"Hf": 2.24, "S": -1.12}, "mean_basin_volumes_Å3": {"Hf": 12.0, "S": 27.5}}, "structure": {"cell": {"a": 3.63, "c": 5.879}, "sites": [["Hf", "1a", 0, 0, 0], ["S", "2d", "1/3", "2/3", 0.2446]], "relaxed_in": "r²SCAN+rVV10", "starting_structure": "a calculated one from the Materials Project"}, "ground_state": {"method": "r²SCAN+rVV10", "program": "our DFT code", "energy_above_hull_meV_per_atom": 0, "magnetic_order": "none"}, "notes_on_the_results": {"notes": ["The remaining notes are on the crystal's structure and ground state.", "Only estimates put some other structures of this formula higher, so one may still be lower. They rest on stored DFT results in our DFT code's r²SCAN, shifted by a fit to the scale of our DFT code's r²SCAN+rVV10. Only the shift depends on structures that a learned potential relaxed."]}, "run_times": {"this_property": ["Our DFT code, r²SCAN+rVV10 single point with Bader charges (3 atoms, 700 k-points): 5 s on 4 vCPUs (AMD EPYC)."]}}